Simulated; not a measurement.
{"property": "adsorption energy", "adsorbate": "W(CO)6", "adsorbate_name": "hexacarbonyltungsten", "adsorbate_formula": "C6O6W", "surface": "α-quartz SiO₂(0001) with 9.7 geminal silanols per nm²", "series": ["Adsorption of the metal carbonyls on α-quartz SiO₂(0001) with 9.7 geminal silanols per nm², changing the metal", "Adsorption of compounds of W on α-quartz SiO₂(0001) with 9.7 geminal silanols per nm², changing the ligands", "Adsorption of W(CO)6 on hydroxylated SiO₂, changing its form and face"], "definition": "The energy of the slab with one adsorbate, less those of the relaxed clean slab and the free adsorbate, so that a negative one means binding. It has no zero-point, thermal or spin–orbit term.", "method": "Plane-wave PAW DFT, with a dipole correction and Gaussian smearing of 0.01 eV, extrapolated to none. r²SCAN+rVV10 relaxed the slabs at a cutoff of 570 eV with the Γ point. rev-vdW-DF2, RPBE-D3, HSE06-D3 and ωB97M-V are self-consistent single points on those structures, at 510 eV (570 for ωB97M-V). D3 is the dftd3 library's, with zero damping for RPBE and Becke–Johnson damping for HSE06. The free adsorbate is in a box, at Γ, relaxed from a conformer that the learned potential OrbMol chose. The DFT code's cutoffs are the middle of a smooth edge, and its single points have its search for lower electronic states. The slab's runs have no spin, and that with the adsorbate was tested for a magnetic state.", "slab": "The slab was cut from the bulk crystal, with five planes of Si. Its lowest layers are held at the bulk's places, and their cut bonds are capped with OH. Its top was annealed with the learned potential PET-MAD-S 1.6, and r²SCAN+rVV10 then chose among several forms. Its cell has 35 Si, 84 O and 28 H, and one adsorbate on one side, which is 0.70 per nm².", "search": "The learned potential PET-MAD with D3 and another learned potential proposed poses from 240 starts and 52 further moves. DFT took a few steps in 10 trials, and went on to relax 4. The search was for the whole molecule, and didn't look for its reactions, whose products may lie much lower. Starts were put in contact, so a barrier may lie between the gas and a structure here.", "known_errors": "Against 14 measured energies of small molecules on hydroxylated silica, r²SCAN+rVV10 failed our check. It missed them by 0.51 eV on average (95% of their mean), mostly binding too strongly, and changes between like cases by 0.30 eV (326%). The other methods' errors in the energies were 83% in rev-vdW-DF2, 78% in RPBE-D3, 101% in HSE06-D3 and 93% in ωB97M-V. All but one of those cases set a powder against the best site of a small patch of glass, which has deep hollows and strained Si. They leave out additions across a Si–O bond, by a rule made after the first results. On quartz, the one crystal, r²SCAN+rVV10's error was 5%. None of those adsorbates had W. In 76 adsorptions of molecules on silicon and, less often, its oxide and nitride, mostly weak ones, the mean differences from our values corrected to CCSD(T) were 8% (0.05 eV) for r²SCAN+rVV10, 10% for rev-vdW-DF2, 12% for ωB97M-V, 15% for RPBE-D3 and 17% for HSE06-D3. In 70 random cases, two searches that were at least as thorough as this one differed by over 0.05 eV in five (by up to 1.2 eV, or about 50%), and in a sixth only one of them found a minimum with the molecule whole. So a lower structure is missed in a few per cent or more. In 25 cases, 1.3 to 2 times the area moved the energy by 0.02 eV on average (1%), and 0.19 at most. In 27 cases on nine crystalline faces, a slab half as thick again moved it by 0.01 eV on average (1%) and 0.08 at most, but on rutile TiO₂(110) the thickness moved it by up to 0.3 eV (12%).", "adsorption_energy_eV": {"r²SCAN+rVV10": -0.61, "rev-vdW-DF2": -0.44, "RPBE-D3": -0.49, "HSE06-D3": -0.57, "ωB97M-V": -0.61}, "agreement": "The 5 functionals agree on the sign. They span 0.17 eV, or 28% of r²SCAN+rVV10's value.", "log10_of_the_desorption_rate_per_s": {"about": "Only an estimate, which takes the binding energy for the barrier. Its prefactor of 1e16 per second is assumed, and could be off by two or three powers of ten. Each 0.1 eV of error in the energy is about another, and r²SCAN+rVV10 mostly binds too strongly, so the true rate is probably higher, and may lie outside the range. A reaction may come first.", "150 °C": {"r²SCAN+rVV10": 9, "range_over_the_functionals": [9, 11]}, "300 °C": {"r²SCAN+rVV10": 11, "range_over_the_functionals": [11, 12]}}, "in_r²SCAN+rVV10": {"geometry": {"about": "A bond here is a distance within 0.4 Å of the sum of two covalent radii, or 0.3 Å with H.", "binding": "No atom of it is within bonding distance of the surface, and it has no ordinary hydrogen bond.", "pair_that_comes_nearest_to_a_bond_ang": {"adsorbate W to surface O": 3.88}, "height_of_its_lowest_O_over_the_outermost_O_ang": 1.71, "largest_move_in_the_slab_but_for_H_ang": {"O": 0.08}, "shortest_distance_to_its_periodic_images_ang": 8.4}, "parts_of_the_energy_eV": {"straining_the_slab": 0.02, "straining_the_adsorbate": 0.0, "joining_the_two_in_those_shapes": -0.63}, "rVV10's_term_within_the_whole_eV": -0.38, "bader_charges_e": {"net_on_the_adsorbate's_atoms": -0.01}, "dipole_of_the_free_adsorbate_debye": 0.0, "shift_of_the_vacuum_level_on_adsorption_eV": -0.07, "other_relaxed_structures": [{"binding": "No atom of it is within bonding distance of the surface, and it has no ordinary hydrogen bond.", "energy_from_the_same_zero_eV": -0.56}], "structure": {"about": "In Å, from the slab's nearest atom, with z along the outward normal.", "cell_ang": [[12.878, 0.0, 0.0], [-6.439, 11.153, 0.0], [0.0, 0.0, 30.0]], "adsorbate": ["W 0.65 0.80 3.71", "C 0.15 -0.81 4.88", "O -0.14 -1.70 5.53", "C -0.39 2.05 4.97", "O -0.96 2.75 5.66", "C -1.04 0.52 2.59", "O -1.98 0.36 1.96", "C 2.35 1.09 4.82", "O 3.30 1.25 5.43", "C 1.70 -0.45 2.48", "O 2.29 -1.15 1.80", "C 1.15 2.40 2.54", "O 1.44 3.29 1.88"], "nearest_atoms_of_the_slab": ["H 0.00 0.00 0.00", "H 2.37 1.27 0.12", "H 3.67 3.23 0.12", "H 4.60 -1.55 0.14", "H -1.30 -1.91 0.18", "H 3.32 -3.51 0.24", "H -2.21 2.81 0.21", "O -0.34 -1.72 0.20", "O 3.33 1.44 0.21", "O 0.41 0.87 -0.16", "O -1.25 3.00 0.22", "O 1.84 -1.74 -1.29", "H 1.49 6.03 0.24", "O 0.91 3.06 -1.29", "H -0.93 4.81 0.11", "O 4.28 -3.32 0.23", "O 5.02 -0.69 -0.08", "O -2.76 -0.13 -1.29", "O 4.09 4.08 -0.09", "H -4.58 1.62 0.11", "Si -0.34 2.15 -0.83", "Si 0.59 -2.64 -0.80", "O 1.31 -3.88 -0.07", "O -4.93 -0.14 0.21", "O 2.43 6.24 0.22", "O -3.26 -2.28 -0.08", "O -0.51 5.67 -0.08", "Si 4.27 0.55 -0.80"]}}, "orbital_levels_from_the_vacuum_eV": {"about": "A thin slab's edges differ from a thick crystal's, and may be those of either face. An empty level within 1.2 eV of the vacuum is left out.", "r²SCAN+rVV10": {"clean_slab_over_the_whole_zone": {"highest_filled": -8.37, "lowest_empty": -1.91}, "free_adsorbate": {"highest_filled": -6.6, "lowest_empty": -2.74}, "with_the_adsorbate_on_the_mesh": {"highest_filled": -6.61, "lowest_empty": -2.8, "shares_of_those_on_the_adsorbate": [0.99, 0.99]}}, "HSE06": {"clean_slab_over_the_whole_zone": {"highest_filled": -9.29, "lowest_empty": -1.64}, "free_adsorbate": {"highest_filled": -6.92, "lowest_empty": -2.38}, "with_the_adsorbate_on_the_mesh": {"highest_filled": -6.92, "lowest_empty": -2.42, "shares_of_those_on_the_adsorbate": [0.99, 0.99]}}}, "runs_below": "They are those on the slab with its adsorbate, and any that ran out of memory. The references' had like inputs, and are left out with their warnings. The first steps were stopped after six on purpose, which the DFT code can call a failure.", "run_times": ["relaxations with a learned potential, and not DFT (160 atoms): 57 s on one shared H100.", "search for poses with the learned potential PET-MAD-S 1.6.0 and D3 (160 atoms): 2,400 s on 16 vCPUs (AMD EPYC).", "r²SCAN+rVV10 first steps from several poses in the DFT code, 3 runs (160 atoms): 189 to 409 s each on 8 vCPUs (AMD EPYC).", "r²SCAN+rVV10 relaxation, 4 runs (160 atoms): 55 to 296 s each on 8 vCPUs (AMD EPYC).", "r²SCAN+rVV10 single point, 2 runs (160 atoms): 212 to 336 s each on 8 vCPUs (AMD EPYC).", "rev-vdW-DF2 and RPBE single points (160 atoms): 54 s on 8 vCPUs (AMD EPYC).", "HSE06 single point (160 atoms): 18 s on one H200.", "ωB97M-V single point (160 atoms): 25 s on one H200."]}